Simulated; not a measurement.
{"step": "SiH2Cl2* → SiHCl2* + H*", "covered_by": "O*, 23 in the cell, or 17.0 a nm²", "face": "Mo₃Si(110)", "about": "Part of a network of reactions for the thermal atomic layer deposition of Mo3Si on itself. The slab was cut from the crystal at rev-vdW-DF2's lattice (a = 4.891 Å), and is 6.7 Å thick, with its lowest 44% of atoms held and Si outermost. In rev-vdW-DF2 it had the lowest surface energy of 15 endings of 5 low-index faces that aren't polar, each in its smallest cell, at chemical potentials midway between those of the film's equilibria with its two neighbouring solids. In rev-vdW-DF2's tests of this slab with Cl, CO and an adatom, a finer k-mesh than the energies' moved an energy of adsorption by up to 0.008 eV (0.5%), a wider cell (where the site was the same) by 0.005 eV (0.3%), and more held layers by 0.05 eV (3.1%), where the percentages are of those energies' mean size.", "method": "Plane-wave PAW DFT in our DFT code. rev-vdW-DF2 made the structures and vibrations, from starts that learned potentials proposed, and r²SCAN+rVV10, optB88-vdW and RPBE are single points on those structures. optB88-vdW is close kin to rev-vdW-DF2, so their agreement shows little. RPBE has no dispersion, so it binds large fragments too weakly, to the slab and to each other. A star marks what is adsorbed. Energies are electronic, with no zero-point energy unless they say so. PET-MAD ran with D3 dispersion. The slab is Mo48Si24, with its lowest 32 atoms held, in a cell of 1.35 nm² by 25 Å, with a dipole correction. Its k-mesh is 2×2 shifted for structures and 3×3 shifted for energies, which are extrapolated from a Gaussian smearing of 0.2 eV. Each energy had a search for lower electronic states. rev-vdW-DF2's also tested for a magnet, and the other methods have spin only where it found one. In a bond or a structure the slab's atoms are marked (s) and the layer's (l), and z is from the slab's highest atom under the layer alone. Atoms count as bonded within 1.22 times the sum of their covalent radii plus 0.1 Å, and hollows of different stacking aren't told apart. Wavenumbers are with the slab held still, so by the reduced mass the stretch of a bond to one of its atoms is too low, by up to about half where that atom is much the lighter. The layer is held still too, so the stretch of a heavy atom's bond to one of its light atoms can be several times too low. The layer's copies are spectators, and whatever the equation names is added to them. Every structure has that same count, which stay whole on the slab but are arranged anew, and its energy is taken against the layer alone, as its own search arranged it, which needn't be the lowest way. What is added can squeeze the spectators into the rest of a small cell, which can cost more than on a wide face at this coverage. Only a metal atom that is added, bare or in a complex, may bond to spectators, and not if one of its ligands is their like. Any other bond to one counts as another species, and so as another step. Whether such a layer would form, or last at a process's temperature, isn't tested here. Each reactant and product is at its lowest found, in a cell of its own with the whole layer. But SiH2Cl2* was sought by landing the free molecule, so a lower form may lie behind a barrier. A path may pass through such a form, and the values still count from the given one.", "the_layer_alone_in_rev-vdW-DF2": {"copies_by_their_bonds": {"O to 2 Mo and 1 Si": 15, "O to 1 Mo and 1 Si": 3, "O to 2 Si": 2, "O to 1 Mo and 2 Si": 1, "O to 4 Mo and 1 Si": 1, "O to 3 Mo and 1 Si": 1}, "copies_under_a_slab_atom": 3, "it_rebuilds_the_face": "It moves atoms of the slab by up to about 1.2 Å."}, "search": "The learned potential PET-MAD began 36 scans and 80 guesses with the bonds half made, tried tops in 144 further arrangements of the spectators, and refined the lowest. DFT tried 2 of its lowest paths, and a lower one may exist. Moves between sites, of the spectators too, are taken to be faster than the step.", "known_errors": ["Against 15 barriers of small molecules on Ru, Rh, Ir and NiAl, derived from measurements (three are those of functionals that match molecular beams, one of them RPBE), the mean absolute error was 0.41 eV (46% of the mean size) in rev-vdW-DF2, 0.50 (55%) in r²SCAN+rVV10, 0.35 (39%) in optB88-vdW and 0.16 (18%) in RPBE. On average rev-vdW-DF2 put the 7 from the gas 0.56 eV (77%) too low, the 5 splittings on the surface 0.29 eV (31%) too low and the 3 recombinations 0.28 eV (22%) too high. In rev-vdW-DF2, 29 differences between them of over 0.2 eV (0.87 on average) were 58% off, and 86% had the right sign. So rev-vdW-DF2 missed our pass mark (0.2 eV and 25%, with differences under 50% off and 85% right in sign). RPBE met it. Trends between faces are barely tested. No measured case had a halogen, a precursor or a large ligand, or was on Mo or a silicide.", "That check is of clean faces. Among spectators only two values were checked, water's binding among O on Ru and CO's barrier to burning among O on Rh (with 0.44 of a layer, against the measured 0.5), and the mean absolute error was 0.18 eV (20% of the mean size) in rev-vdW-DF2, 0.33 (37%) in r²SCAN+rVV10, 0.18 (21%) in optB88-vdW and 0.27 (30%) in RPBE. These are too few for a pass.", "A lower arrangement may exist. A fragment that is no step's reactant has seldom had such a start.", "Of 161 random states and tops on covered faces, a search twice as long from another seed found one lower by over 0.1 eV for 29 (18%), by 1.12 eV at most, and only a higher one for 25. It found one for 1 of the 2 that had none.", "In 14 random cases with no spin in the narrower cells, VASP's r²SCAN+rVV10 gave the saddles' heights over their two ends within 0.008 eV of this program's on average (1.0% of their mean size), and 0.04 eV at worst."], "outcome": "The top is a saddle that was converged on DFT's forces, with a negative curvature along its mode. DFT relaxations from its two sides gave the structures before and after it. Those could stop at 0.05 eV/Å, so either may be a shelf and no true minimum.", "top_above_the_free_molecule_eV": {"covered": {"r²SCAN+rVV10": 4.3, "optB88-vdW": 3.84, "RPBE": 5.09, "signs": "agree"}, "clean": {"rev-vdW-DF2": -1.41, "r²SCAN+rVV10": -1.48, "optB88-vdW": -1.29, "RPBE": -0.62}}, "top_above_the_products_eV": {"covered": {"r²SCAN+rVV10": 7.94, "optB88-vdW": 7.5, "RPBE": 7.77}, "clean": {"rev-vdW-DF2": -0.06, "r²SCAN+rVV10": -0.09, "optB88-vdW": -0.07, "RPBE": -0.09}}, "rise_of_the_top_from_the_clean_face_eV": {"r²SCAN+rVV10": 5.77, "optB88-vdW": 5.13, "RPBE": 5.72, "signs": "agree"}, "rates": {"about": "By transition-state theory, at kT/h over the highest in free energy of the top and the two sides, with no tunnelling, diffusion or count of equivalent paths. Where two fragments meet, a constant is per site, and is to be multiplied by both coverages. The adsorbate's atoms vibrate harmonically on a rigid slab, with imaginary modes and those under 50 cm⁻¹ raised to that, which understates the entropy of what is loosely bound. They leave out the layer's own vibrations and the entropy of its arrangements. The reactants apart have no energy here, so no rise to them is counted.", "°C": [200, 300, 400], "backward": {"rev-vdW-DF2_zero_point_change_to_the_top_eV": -0.07, "rev-vdW-DF2_prefactor_over_the_top_at_300_°C_per_s": "1.6e+12", "log10_rate_constant_per_s": {"rev-vdW-DF2": [-64.1, -50.8, -41.4], "r²SCAN+rVV10": [-71.7, -57.0, -46.7], "optB88-vdW": [-67.0, -53.1, -43.4], "RPBE": [-69.8, -55.5, -45.4], "range": [7.6, 6.2, 5.3], "range_without_RPBE": [7.6, 6.2, 5.3]}}}, "in_rev-vdW-DF2": {"apart": {"SiHCl2*": "Si to 1 Si", "H*": "H to 1 Si"}, "along_the_path": {"before": {"eV_against_the_top_on_the_structures_mesh": -0.7, "parting_Si2–H3_Å": 1.48, "bonded": "Cl to 1 Si"}, "top": {"eV_against_the_top_on_the_structures_mesh": 0.0, "parting_Si2–H3_Å": 1.83, "bonded": "Cl to 1 Si; Si to 1 Mo and 1 Si; H to 1 Mo"}, "after": {"eV_against_the_top_on_the_structures_mesh": -0.58, "parting_Si2–H3_Å": 3.21, "bonded": "Cl to 1 Si; Si to 1 Mo and 1 Si; H to 3 Mo"}}, "at_the_top": {"bonds_to_the_slab_Å": {"Cl1–Si(s)": [2.29], "Si2–Mo(s)": [2.67], "Si2–Si(s)": [2.89], "H3–Mo(s)": [1.74]}, "own_bonds_Å": {"Cl1–Si2": 2.18, "Si2–H3": 1.83, "Si2–H4": 1.49, "Si2–Cl5": 2.04}, "bader_charge_e": -0.14, "bader_charges_e": {"Cl1": -0.67, "Si2": 2.14, "H3": -0.34, "H4": -0.58, "Cl5": -0.68}, "work_function_eV": {"the_layer_alone": 6.03, "with_it": 6.12}, "wavenumbers_cm-1": "335i 57 79 101 137 196 237 266 418 552 701 759 800 1769 2121", "to_the_nearest_spectators_Å": ["H4–O(l) 2.45", "Si2–O(l) 2.81", "Cl1–O(l) 2.88"], "structure_Å": "Cl1 0.00 0.00 2.15; Si2 1.52 1.32 1.31; H3 0.44 1.18 -0.16; H4 2.75 0.65 1.84; Cl5 1.31 3.03 2.40; Si(s) -0.01 -1.16 0.17; Mo(s) 1.64 1.57 -1.35; Si(s) 3.78 0.71 -0.38; O(l) 4.58 -0.32 0.53; O(l) 1.27 3.41 -0.55; O(l) -0.28 -2.61 0.96"}}, "notes": ["In rev-vdW-DF2 the reactant's state has a rearranged layer and slab, which by themselves lie 1.89 eV below those against which the top is taken. The path wasn't joined to it, so no energy or rate is taken from that state.", "Where a top lies below the reactants or the products, the barrier is only the rise to the higher of those."], "notes_on_the_results": {"doubts": ["SiHCl2*, with the layer, moves an atom of the slab by about 1.79 Å, so it doesn't simply lie on the face as that was cut.", "H*, with the layer, moves an atom of the slab by about 1.78 Å, so it doesn't simply lie on the face as that was cut.", "The top, with the layer, moves an atom of the slab by about 1.41 Å, so it doesn't simply lie on the face as that was cut."]}, "run_times": ["a search for a fragment's layers with the learned potential PET-MAD (104 atoms): 3,660 s on 16 vCPUs (AMD EPYC).", "anneals by molecular dynamics, and relaxations with a learned potential, and not DFT (95 atoms): 125 s on one shared H100.", "relaxations with a learned potential, and not DFT (95 atoms): 3 s on one shared H100.", "rev-vdW-DF2 relaxation of a slab in our DFT code, 5 runs (95 atoms): 86 to 137 s each on 16 vCPUs (AMD EPYC).", "rev-vdW-DF2 single point on a slab in our DFT code, with a search for lower electronic states, 4 runs (95 to 100 atoms): 63 to 1,166 s each on 16 vCPUs (AMD EPYC, Intel Xeon).", "a search for a fragment's poses with the learned potential PET-MAD (77 atoms): 263 s on 16 vCPUs (AMD EPYC).", "a search for a step's saddles with the learned potential PET-MAD, 2 runs (77 to 100 atoms): 281 to 4,733 s each on 16 vCPUs (AMD EPYC, Intel Xeon).", "a search for a fragment's poses among spectators with the learned potential PET-MAD (100 atoms): 1,886 s on 16 vCPUs (Intel Xeon).", "rev-vdW-DF2 search for a saddle and its ends in our DFT code, with the learned potential PET-MAD choosing the steps (100 atoms): 2,037 s on 16 vCPUs (Intel Xeon).", "r²SCAN+rVV10 single point on a slab in our DFT code, with a search for lower electronic states, 2 runs (95 to 100 atoms): 348 to 768 s each on 16 vCPUs (Intel Xeon).", "optB88-vdW single point on a slab in our DFT code, with a search for lower electronic states, 2 runs (95 to 100 atoms): 69 to 78 s each on 16 vCPUs (AMD EPYC, Intel Xeon).", "RPBE single point on a slab in our DFT code, with a search for lower electronic states, 2 runs (95 to 100 atoms): 64 to 66 s each on 16 vCPUs (AMD EPYC, Intel Xeon).", "rev-vdW-DF2 force constants of an adsorbate by finite differences in our DFT code (100 atoms): 710 s on 16 vCPUs (Intel Xeon)."]}